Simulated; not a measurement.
{"formula": "BaLaS2F", "space_group": "P4/nmm", "property": "orbital make-up of the electronic states", "method": {"name": "r²SCAN+rVV10, with Löwdin's projections of the states", "program": "our DFT code", "known_error": "In our tests on 61 crystals, our DFT code and VASP agreed within 0.05 eV on a centre and 1 point on a share nine times in ten, but another choice of orbitals often changes a share by 10 to 60% of itself, and typically moves a centre by 0.1 eV, or by 0.3 for an early metal's d and 0.7 for a metal's p."}, "notes": ["Our DFT code projects the states on free atoms' orbitals, made orthogonal by Löwdin's method, and our own script averages over energy, so counts and shares are approximate.", "A shell's centre is the mean energy of the middle 80% of its filled states, over all its element's atoms, and its marks are the means around their 10% and 90% points. Its count includes its share of the bonds, so a formally empty shell has one too.", "What a shell has below the lowest energy that is counted, as in the 2s bands of N, O and F, is left out, so its count can be short.", "Energies are from the valence-band top, and states are counted down to −12 eV, or −17 for Ba 5p. A shell may have gaps between its marks, so its centre is a mean and needn't be a level. Weight in a distant band can pull a mark far out, and the centre too.", "The shares of the highest filled and the lowest empty state are means over any states that are degenerate with them. Those within 0.3 eV can differ, since a flatter band nearby can outweigh that state.", "The rest of the states lies in shells that aren't named, such as most elements' outer s, or in no orbital, as between the atoms. Most metals' empty p shells aren't projected on, so their neighbours' counts and shares take in part of that weight.", "The empty d shell of Ba is projected on for the shares, and not for the counts.", "The d shells of Ba and La are wide enough to take in part of the neighbours' states, so their weight in the filled states can be too high.", "The f shell of La is empty in the free atom, so its count is mixed in from other states, and its weight in the filled states depends much on the projection.", "r²SCAN puts the empty f levels of La too low, so their share of the lowest empty states can be too high.", "These states are calculated without spin–orbit coupling, which would split Ba 5p."], "caution": "The crystal's structure or ground state is in some doubt; see the notes after the results.", "values": {"filled_shells": {"Ba 5p": {"electrons_per_atom": 5.9, "centre_eV": -10.65, "lower_mark_eV": -11.2, "upper_mark_eV": -9.1}, "La 5d": {"electrons_per_atom": 1.7, "centre_eV": -2.54, "lower_mark_eV": -9.5, "upper_mark_eV": -0.5}, "La 4f": {"electrons_per_atom": 0.2, "centre_eV": -1.13, "lower_mark_eV": -4.3, "upper_mark_eV": -0.2}, "S 3p": {"electrons_per_atom": 4.8, "centre_eV": -1.38, "lower_mark_eV": -2.9, "upper_mark_eV": -0.2}, "F 2p": {"electrons_per_atom": 5.8, "centre_eV": -3.23, "lower_mark_eV": -3.9, "upper_mark_eV": -2.8}}, "shares_within_0.3_eV_of_the_valence_band_top_percent": {"S 3p": 83, "La 5d": 6, "Ba 5d": 4, "La 4f": 2, "F 2p": 1, "the rest": 3}, "shares_within_0.3_eV_of_the_conduction_band_bottom_percent": {"La 5d": 91, "La 4f": 3, "S 3p": 2, "the rest": 4}, "shares_of_the_highest_filled_state_percent": {"S 3p": 83, "La 5d": 8, "Ba 5d": 4, "F 2p": 2, "La 4f": 2, "the rest": 2}, "shares_of_the_lowest_empty_state_percent": {"La 5d": 95, "La 4f": 1, "the rest": 3}}, "structure": {"origin_choice": 2, "cell": {"a": 4.214, "c": 14.497}, "sites": [["Ba", "2c", 0.25, 0.25, 0.1072], ["La", "2c", 0.25, 0.25, 0.6208], ["S", "2c", 0.25, 0.25, 0.4071], ["S", "2c", 0.25, 0.25, 0.7996], ["F", "2a", 0.75, 0.25, 0]], "relaxed_in": "r²SCAN+rVV10", "starting_structure": "a calculated one from the Alexandria database"}, "ground_state": {"method": "r²SCAN+rVV10", "program": "our DFT code", "energy_above_hull_meV_per_atom": 115, "magnetic_order": "none"}, "notes_on_the_results": {"notes": ["The highest energy at which Ba 5p holds most of the states is −10.39 eV, and the next band begins 0.25 eV above that.", "The remaining notes are on the crystal's structure and ground state.", "At its size, the gap in r²SCAN+rVV10 is typically 20 to 40% too narrow, by our tests, and can be under half the real one."]}, "run_times": {"this_property": ["Our DFT code, r²SCAN+rVV10 single point with density of states, 2 runs (10 atoms, 147 k-points, 676-point k-mesh for the density of states): 13 to 14 s each on 16 vCPUs (AMD EPYC).", "Of these, the runs added for the analysis of the shells (methods run: r²SCAN+rVV10) used 3.7 vCPU-minutes.", "Of these, the runs added for the analysis of the band edges (methods run: r²SCAN+rVV10) used 3.5 vCPU-minutes.", "A calculation may also rest on runs that weren't added for it."]}}